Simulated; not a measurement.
{"formula": "Rb3KAu2As2", "space_group": "Pm", "property": "refractive index and optical absorption", "method": {"name": "r²SCAN+rVV10 by independent particles, moved to HSE06's gap, without excitons, local fields, phonons or spin–orbit coupling", "program": "dft", "known_error": "In our tests on 54 crystals with direct gaps over 1.2 eV, it missed the refractive index measured below the gap by 3% on average, while Abbe numbers were about a quarter too high, and absorption near the edge was often only half the measured."}, "notes": ["If p, d or f levels of Au form a band edge, spin–orbit coupling mixes them, which can brighten a weak or forbidden transition, though not one that parity forbids, and can shrink the spread between polarisations.", "The onsets share the error of HSE06's gap. In our tests on 150 semiconductors to which it gave 1 to 4 eV, HSE06 missed the measured gap by 0.3 eV on average, and was up to about 1 eV too narrow in ionic ones.", "The remaining notes are on the crystal's structure and ground state.", "The gap in r²SCAN+rVV10 is typically 20 to 30% too narrow, by our tests."], "caution": "Some of these results are doubtful; see the notes after them.", "values": {"refractive_index_at_long_wavelengths": 2.61, "electronic_permittivity": 6.83, "refractive_index_at_589_nm": 3.22, "refractive_index_at_589_nm_by_polarisation": {"at 35° from a": 2.63, "at 51° from c": 3.46, "along b": 3.49}, "birefringence_at_long_wavelengths": 0.538, "birefringence_at_589_nm": 0.86, "abbe_number": null, "onset_of_direct_absorption_at_1_per_μm_eV": 2.01, "onset_above_band_gap_eV": 0.46, "onset_of_direct_absorption_at_10_per_μm_eV": 2.4, "direct_absorption_at_589_nm_per_μm": 1.3, "efficiency_of_an_ideal_solar_cell_0.5_μm_thick_by_direct_absorption_percent": 20.2}, "structure": {"cell": {"a": 6.307, "b": 6.302, "c": 6.504, "beta": 106.22}, "sites": [["Rb", "1a", 0, 0, 0], ["Rb", "1a", 0.3486, 0, 0.6633], ["Rb", "1b", 0.0581, 0.5, 0.3458], ["K", "1b", 0.7106, 0.5, 0.6796], ["Au", "2c", 0.5289, 0.2503, 0.1771], ["As", "1a", 0.7772, 0, 0.4328], ["As", "1b", 0.2882, 0.5, 0.9138]], "relaxed_in": "r²SCAN+rVV10", "starting_structure": "a calculated one from the Open Quantum Materials Database"}, "ground_state": {"method": "r²SCAN+rVV10", "program": "dft", "energy_above_hull_meV_per_atom": 3, "magnetic_order": "none"}, "notes_on_the_results": {"notes": ["Every transition is moved up by 0.35 eV, which makes the least direct gap 1.55 eV, as in HSE06. That is also its band gap.", "The transition across r²SCAN+rVV10's least direct gap, at Γ, is weak: its Kane energy 2|p|²/m is 0.30 eV, as a mean over polarisations. The first transition at that point whose mean Kane energy is 1 eV or more lies 0.84 eV higher.", "Direct absorption that is under 1 per μm, but can still matter in a thick piece, begins at the least direct gap of 1.55 eV.", "Some polarisation reaches 1 per μm at 1.60 eV, and at 2.35 eV all of them do, a spread of 0.75 eV. The first polarisation lies at 31° from c and the last along b, 90° apart. In between, the strongest absorption falls back to 1.3 per μm, at 1.94 eV.", "Up to 9 eV, the mean ε₂, smoothed by 0.1 eV, has a peak of 12 at 3.4 eV.", "Light of 589 nm lies above the direct gap, so the index there is the real part of a complex one, which we haven't tested and which can change fast with the wavelength. The mean index rises by 0.4891 from 656 to 486 nm, for an Abbe number of 4.5, which doesn't count, since the crystal absorbs at or near those wavelengths.", "Sunlight (AM1.5G) offers 27.4 mA/cm² above the band gap of 1.55 eV, of which a film 500 nm thick on a mirror, with no reflection at its front, absorbs 17.7. With only the radiative loss of a perfect absorber with that gap, a film's efficiency would be 20.2%.", "Spin–orbit coupling, which is left out, narrows the least direct gap by 0.08 eV, and may move the onsets by as much."]}, "run_times": {"this_property": ["HSE06 single point with band energies (8 atoms, 72 k-points, bands at 3 k-points): 54 s on 16 vCPUs (Intel Xeon).", "r²SCAN+rVV10 single point with independent-particle optics (8 atoms, 72 k-points, 36-point k-mesh for the optics, 96 bands, k·p interpolation between the k-points): 58 s on 4 vCPUs (Intel Xeon).", "r²SCAN+rVV10 single point with independent-particle optics (8 atoms, 72 k-points, 1 k-point for the optics, 14 empty bands): 48 s on 4 vCPUs (Intel Xeon).", "Together these used 21 vCPU-minutes."]}}